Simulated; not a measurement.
{"formula": "BaZn2In9", "space_group": "P6/mmm", "property": "Bader charges", "method": {"name": "r²SCAN, with Bader's analysis of the density", "program": "our DFT code", "known_error": "In our tests on over 100 crystals, our DFT code's and VASP's mean charges of an element differed by 0.01 e in the median, and by about 0.3 e at most, in perchlorates, where our DFT code's match a calculation with all the electrons."}, "notes": ["A Bader charge is not an oxidation state: in a salt it's usually smaller, and in an alloy it also counts how the atoms share the space.", "Our own script averages the atoms' charges, and gives any maximum of the density on a bond between two like atoms of a non-metal or metalloid to those atoms.", "Electrons between the atoms, as in an electride, count as an atom's unless the density has a maximum there."], "values": {"mean_charges_e": {"Ba": 1.26, "Zn": -0.16, "In": -0.1}, "mean_basin_volumes_Å3": {"Ba": 32.7, "Zn": 17.3, "In": 28.3}}, "structure": {"cell": {"a": 9.205, "c": 4.39}, "sites": [["Ba", "1a", 0, 0, 0], ["Zn", "2c", "1/3", "2/3", 0], ["In", "3f", 0.5, 0, 0], ["In", "6m", 0.2019, 0.4038, 0.5]], "relaxed_in": "r²SCAN", "starting_structure": "a calculated one from the Alexandria database"}, "ground_state": {"method": "r²SCAN", "program": "our DFT code", "energy_above_hull_meV_per_atom": 115, "magnetic_order": "none"}, "run_times": {"this_property": ["Our DFT code, r²SCAN single point with Bader charges (12 atoms, 396 k-points): 38 s on 4 vCPUs (Intel Xeon)."]}}